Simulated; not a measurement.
{"series": "recombinative desorption, as the reaction changes (crystal: GaN; face: (10-10); cover of the other sites: none; site: two bonded surface atoms; strain: strained by −3.0% in its plane)", "what_changes": "the reaction", "about": "These values are gathered from the members' own records, and the series may have further members that aren't given here. A pair of members is compared in the methods that have both. The methods disagree on it if two put it in opposite orders, each by more than any stated margin, and it's otherwise too close to tell if one is within that margin. Signs are counted likewise. A percentage is null where the mean size is within the margin. Agreement between methods doesn't show that they're right.", "quantities": [{"quantity": "the barrier from the lowest earlier minimum on the surface to the saddle, in eV", "methods_and_checks": ["Plane-wave PAW DFT on slabs in the DFT code, with no zero-point terms. A learned potential proposed the structures, r²SCAN+rVV10 converged them, and any other method is a single point on those. This sort of step missed our check against measurements. Against 6 measured barriers to the desorption of H₂ from Si, Ge and diamond, and of HCl and HBr from Ge, with zero-point terms added and the lowest of our mechanisms for each, r²SCAN+rVV10 was off by 0.33 eV on average (15% of their mean size), and too high in 4. On the same structures the error was 0.34 eV (15%) in HSE06-D3(BJ), 0.43 eV (19%) in rev-vdW-DF2, 0.49 eV (21%) in RPBE. Of 8 differences over 0.3 eV between those cases, r²SCAN+rVV10 had the right sign in 8, and was off by 0.63 eV (39%) on average. Most of the references rest on desorption peaks with an assumed prefactor, and are uncertain by about 15%. The largest misses, on diamond, are each for one mechanism. RPBE has no dispersion term, so can put a state that dispersion binds, as it does a large adsorbed molecule, far too high. The methods' agreement is therefore also counted without it."], "members": [{"member": "CH₃* + H* → CH₄(g), at two bonded surface atoms (Ga–CH₃ and N–H)", "r²SCAN+rVV10": 2.47, "HSE06-D3(BJ)": 2.52, "rev-vdW-DF2": 2.41, "RPBE": 2.43, "ωB97M-V": 2.69}, {"member": "H* + H* → H₂(g), at two bonded surface atoms (Ga–H and N–H)", "r²SCAN+rVV10": 2.58, "HSE06-D3(BJ)": 2.63, "rev-vdW-DF2": 2.49, "RPBE": 2.49, "ωB97M-V": 2.79}], "agreement": {"margin": 0.03, "all methods but RPBE": {"on_each_member's_sign": {"agree": 2, "disagree": 0}, "on_each_pair's_order": {"agree": 1, "disagree": 0}}, "all methods": {"on_each_member's_sign": {"agree": 2, "disagree": 0}, "on_each_pair's_order": {"agree": 1, "disagree": 0}}, "HSE06-D3(BJ) against r²SCAN+rVV10": {"on_each_member's_sign": {"agree": 2, "disagree": 0}, "on_each_pair's_order": {"agree": 1, "disagree": 0}, "mean_difference": 0.05, "mean_absolute_difference_as_percent_of_the_mean_size": 2.0, "mean_absolute_difference_in_changes_between_members_as_percent_of_their_mean_size": 0.0}, "rev-vdW-DF2 against r²SCAN+rVV10": {"on_each_member's_sign": {"agree": 2, "disagree": 0}, "on_each_pair's_order": {"agree": 1, "disagree": 0}, "mean_difference": -0.075, "mean_absolute_difference_as_percent_of_the_mean_size": 3.0, "mean_absolute_difference_in_changes_between_members_as_percent_of_their_mean_size": 27.3}, "ωB97M-V against r²SCAN+rVV10": {"on_each_member's_sign": {"agree": 2, "disagree": 0}, "on_each_pair's_order": {"agree": 1, "disagree": 0}, "mean_difference": 0.215, "mean_absolute_difference_as_percent_of_the_mean_size": 8.5, "mean_absolute_difference_in_changes_between_members_as_percent_of_their_mean_size": 9.1}, "RPBE against r²SCAN+rVV10": {"on_each_member's_sign": {"agree": 2, "disagree": 0}, "on_each_pair's_order": {"agree": 1, "disagree": 0}, "mean_difference": -0.065, "mean_absolute_difference_as_percent_of_the_mean_size": 2.6, "mean_absolute_difference_in_changes_between_members_as_percent_of_their_mean_size": 45.5}}}, {"quantity": "the largest rise on the whole way from the reactants to the products, any desorption included, in eV", "methods_and_checks": ["Plane-wave PAW DFT on slabs in the DFT code, with no zero-point terms. A learned potential proposed the structures, r²SCAN+rVV10 converged them, and any other method is a single point on those. This sort of step missed our check against measurements. Against 6 measured barriers to the desorption of H₂ from Si, Ge and diamond, and of HCl and HBr from Ge, with zero-point terms added and the lowest of our mechanisms for each, r²SCAN+rVV10 was off by 0.33 eV on average (15% of their mean size), and too high in 4. On the same structures the error was 0.34 eV (15%) in HSE06-D3(BJ), 0.43 eV (19%) in rev-vdW-DF2, 0.49 eV (21%) in RPBE. Of 8 differences over 0.3 eV between those cases, r²SCAN+rVV10 had the right sign in 8, and was off by 0.63 eV (39%) on average. Most of the references rest on desorption peaks with an assumed prefactor, and are uncertain by about 15%. The largest misses, on diamond, are each for one mechanism. RPBE has no dispersion term, so can put a state that dispersion binds, as it does a large adsorbed molecule, far too high. The methods' agreement is therefore also counted without it."], "members": [{"member": "CH₃* + H* → CH₄(g), at two bonded surface atoms (Ga–CH₃ and N–H)", "r²SCAN+rVV10": 2.47, "HSE06-D3(BJ)": 2.52, "rev-vdW-DF2": 2.41, "RPBE": 2.43, "ωB97M-V": 2.69}, {"member": "H* + H* → H₂(g), at two bonded surface atoms (Ga–H and N–H)", "r²SCAN+rVV10": 2.58, "HSE06-D3(BJ)": 2.63, "rev-vdW-DF2": 2.49, "RPBE": 2.49, "ωB97M-V": 2.79}], "agreement": {"margin": 0.03, "all methods but RPBE": {"on_each_member's_sign": {"agree": 2, "disagree": 0}, "on_each_pair's_order": {"agree": 1, "disagree": 0}}, "all methods": {"on_each_member's_sign": {"agree": 2, "disagree": 0}, "on_each_pair's_order": {"agree": 1, "disagree": 0}}, "HSE06-D3(BJ) against r²SCAN+rVV10": {"on_each_member's_sign": {"agree": 2, "disagree": 0}, "on_each_pair's_order": {"agree": 1, "disagree": 0}, "mean_difference": 0.05, "mean_absolute_difference_as_percent_of_the_mean_size": 2.0, "mean_absolute_difference_in_changes_between_members_as_percent_of_their_mean_size": 0.0}, "rev-vdW-DF2 against r²SCAN+rVV10": {"on_each_member's_sign": {"agree": 2, "disagree": 0}, "on_each_pair's_order": {"agree": 1, "disagree": 0}, "mean_difference": -0.075, "mean_absolute_difference_as_percent_of_the_mean_size": 3.0, "mean_absolute_difference_in_changes_between_members_as_percent_of_their_mean_size": 27.3}, "ωB97M-V against r²SCAN+rVV10": {"on_each_member's_sign": {"agree": 2, "disagree": 0}, "on_each_pair's_order": {"agree": 1, "disagree": 0}, "mean_difference": 0.215, "mean_absolute_difference_as_percent_of_the_mean_size": 8.5, "mean_absolute_difference_in_changes_between_members_as_percent_of_their_mean_size": 9.1}, "RPBE against r²SCAN+rVV10": {"on_each_member's_sign": {"agree": 2, "disagree": 0}, "on_each_pair's_order": {"agree": 1, "disagree": 0}, "mean_difference": -0.065, "mean_absolute_difference_as_percent_of_the_mean_size": 2.6, "mean_absolute_difference_in_changes_between_members_as_percent_of_their_mean_size": 45.5}}}, {"quantity": "the reaction energy, in eV", "methods_and_checks": ["Plane-wave PAW DFT on slabs in the DFT code, with no zero-point terms. A learned potential proposed the structures, r²SCAN+rVV10 converged them, and any other method is a single point on those. This sort of step missed our check against measurements. Against 6 measured barriers to the desorption of H₂ from Si, Ge and diamond, and of HCl and HBr from Ge, with zero-point terms added and the lowest of our mechanisms for each, r²SCAN+rVV10 was off by 0.33 eV on average (15% of their mean size), and too high in 4. On the same structures the error was 0.34 eV (15%) in HSE06-D3(BJ), 0.43 eV (19%) in rev-vdW-DF2, 0.49 eV (21%) in RPBE. Of 8 differences over 0.3 eV between those cases, r²SCAN+rVV10 had the right sign in 8, and was off by 0.63 eV (39%) on average. Most of the references rest on desorption peaks with an assumed prefactor, and are uncertain by about 15%. The largest misses, on diamond, are each for one mechanism. RPBE has no dispersion term, so can put a state that dispersion binds, as it does a large adsorbed molecule, far too high. The methods' agreement is therefore also counted without it."], "members": [{"member": "CH₃* + H* → CH₄(g), at two bonded surface atoms (Ga–CH₃ and N–H)", "r²SCAN+rVV10": 1.74, "HSE06-D3(BJ)": 1.83, "rev-vdW-DF2": 1.57, "RPBE": 1.15, "ωB97M-V": 1.85}, {"member": "H* + H* → H₂(g), at two bonded surface atoms (Ga–H and N–H)", "r²SCAN+rVV10": 2.01, "HSE06-D3(BJ)": 2.1, "rev-vdW-DF2": 1.82, "RPBE": 1.62, "ωB97M-V": 2.12}], "agreement": {"margin": 0.03, "all methods but RPBE": {"on_each_member's_sign": {"agree": 2, "disagree": 0}, "on_each_pair's_order": {"agree": 1, "disagree": 0}}, "all methods": {"on_each_member's_sign": {"agree": 2, "disagree": 0}, "on_each_pair's_order": {"agree": 1, "disagree": 0}}, "HSE06-D3(BJ) against r²SCAN+rVV10": {"on_each_member's_sign": {"agree": 2, "disagree": 0}, "on_each_pair's_order": {"agree": 1, "disagree": 0}, "mean_difference": 0.09, "mean_absolute_difference_as_percent_of_the_mean_size": 4.8, "mean_absolute_difference_in_changes_between_members_as_percent_of_their_mean_size": 0.0}, "rev-vdW-DF2 against r²SCAN+rVV10": {"on_each_member's_sign": {"agree": 2, "disagree": 0}, "on_each_pair's_order": {"agree": 1, "disagree": 0}, "mean_difference": -0.18, "mean_absolute_difference_as_percent_of_the_mean_size": 9.6, "mean_absolute_difference_in_changes_between_members_as_percent_of_their_mean_size": 7.4}, "ωB97M-V against r²SCAN+rVV10": {"on_each_member's_sign": {"agree": 2, "disagree": 0}, "on_each_pair's_order": {"agree": 1, "disagree": 0}, "mean_difference": 0.11, "mean_absolute_difference_as_percent_of_the_mean_size": 5.9, "mean_absolute_difference_in_changes_between_members_as_percent_of_their_mean_size": 0.0}, "RPBE against r²SCAN+rVV10": {"on_each_member's_sign": {"agree": 2, "disagree": 0}, "on_each_pair's_order": {"agree": 1, "disagree": 0}, "mean_difference": -0.49, "mean_absolute_difference_as_percent_of_the_mean_size": 26.1, "mean_absolute_difference_in_changes_between_members_as_percent_of_their_mean_size": 74.1}}}]}